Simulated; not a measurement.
{"material": "amorphous SiO₂/largely crystalline HfO₂ with an oxide layer of 50% Cs and 50% Sc", "family": "dipole layers between amorphous silica and largely crystalline hafnia", "design": {"dopant": "Cs", "codopant": "Sc", "share": 50}, "added_cations_1e14_per_cm2": {"Cs": 3.63, "Sc": 3.63}, "method": "Learned potentials made this structure. NEP89 quenched the two films, and PET-MAD relaxed them, and then, with every mass set to 25 u, melted the middle of the stack at 5000 K, held it at 3200 K for 4.5 ps, cooled it to 1400 K in 9 ps and then to 100 K, and relaxed it. r²SCAN at 500 eV (PAW, Γ point, dipole correction) then relaxed it for up to 12 steps, towards 0.12 eV/Å. Atoms tagged 0 stayed where the potentials put them, and those tagged 2 moved as one body. The undoped stacks' and crystalline oxides' values were calculated beforehand in the DFT code, with the same PAW files. A threshold shift is the vacuum step of a blank, which is the same stack with a layer of HfO₂, less this stack's.", "check_against_measurements": "This method missed its check: for six elements, differences between mean shifts were 0.32 V off, where 0.25 was allowed and predicting no change gives 0.44. That supports a large change's direction, and not its size. The other quantities are unchecked. No measured shift was compared for Cs. Measured with Sc alone, in other stacks: −0.05 V for a whole film of its oxide, with fixed charge taken out (Adachi et al., ECS Transactions 11(4), 157, 2007).", "limits": "There is no silicon channel, gate metal or fixed charge, and the layer was put at the interface by hand. The potentials have no explicit long-range electrostatics. PET-MAD's energies favour large dipoles more than r²SCAN's do, so it probably exaggerates differences between layers. The slab's free faces can set its gap. The melt's height is fixed by an assumed volume for each oxide, which the added thickness mostly repeats.", "note": "This is one small glass. Its step scatters from glass to glass by 0.6 to 1.2 V, depending on the layer, so only the mean of many is a prediction. A state's shares are as the DFT code divides it among the atoms, and another division would give other shares.", "zero_of_the_shifts": "The blank only adds HfO₂ to HfO₂, which should shift nothing, yet its vacuum step lies 0.26 ± 0.05 V from that of the stack with no layer, for an unknown cause. So the zero of these shifts is unsure by about that much, and those from the blank were mostly more negative than the measured ones.", "threshold_shift_of_all_cells_V": {"mean": -1.004, "standard_error": 0.094, "cells": 127, "mean_from_the_stack_with_no_layer": -0.738}, "r2SCAN": {"vacuum_step_hafnia_less_silica_eV": -0.371, "slab_gap_eV": 4.246, "highest_filled_state_shares": {"O": 0.9, "Si": 0.05, "Hf": 0.01, "Cs": 0.04, "Sc": 0.0}, "lowest_empty_state_shares": {"O": 0.56, "Si": 0.09, "Hf": 0.25, "Cs": 0.05, "Sc": 0.05}, "threshold_shift_V": -0.731, "largest_force_left_eV_per_angstrom": 0.104, "dopants": {"Cs": {"effective_coordination_number": 5.64, "oxygen_bond_angstrom": 3.013, "share_of_its_oxygens_on_Si": 0.62, "share_of_its_oxygens_on_Hf": 0.42}, "Sc": {"effective_coordination_number": 5.17, "oxygen_bond_angstrom": 2.079, "share_of_its_oxygens_on_Si": 0.19, "share_of_its_oxygens_on_Hf": 0.81}}, "Si_O_Si_bridges": 45, "oxygens_on_one_Si": 6, "O_O_bonds": 0}, "structure_from_the_learned_potentials": {"cell_angstrom": [10.5, 10.5, 30.0], "elements": "O Si O Si O O Si Si O Si O Si O O O O Si O O O O Si Si O O O Si O O O O O Si O O O O Si O O O O Si O O Si Si Si O O O Si O O Si O O O O O O Si Si O O O O O Si Si Si Si O O O O O Hf O Hf O Hf O O O O Hf O O O Hf O O O Hf Hf O O O O O Hf O O O Hf O O O O O Hf Hf Hf Hf Hf Hf O O Hf O O O O Hf Hf O Hf O O Hf O Hf O O O O Hf Hf Hf O O O O Cs O Sc O Cs O O Sc Sc Sc O O Cs O O Cs", "tags": "1100011110000011101010000110011010101000100101000000110010011111111111001212111211112212122112111112212212221221121221222122121222221111221212111111111111111111", "positions_angstrom": [[2.786, 0.509, 13.01], [6.95, 2.465, 11.398], [5.775, 4.204, 5.708], [0.482, 7.724, 6.352], [7.397, 4.171, 7.718], [2.827, 3.609, 10.097], [5.466, 10.482, 11.033], [2.365, 8.3, 15.561], [6.665, 3.725, 12.327], [7.151, 4.893, 6.271], [1.87, 5.605, 8.587], [2.647, 4.184, 8.597], [4.549, 8.046, 6.609], [10.038, 4.964, 7.583], [7.003, 2.718, 9.805], [6.173, 5.886, 11.101], [5.965, 6.995, 10.022], [0.224, 9.252, 5.807], [7.46, 7.706, 9.938], [6.677, 8.81, 7.722], [5.757, 1.417, 11.685], [1.114, 0.074, 6.26], [10.056, 5.0, 5.952], [2.691, 8.866, 8.513], [0.391, 0.531, 7.628], [1.633, 5.283, 11.723], [2.771, 4.13, 11.629], [0.072, 7.45, 7.927], [1.223, 1.496, 5.478], [10.194, 5.971, 10.08], [1.087, 7.252, 15.431], [8.544, 4.627, 5.447], [3.474, 9.018, 9.938], [0.797, 4.043, 5.471], [2.344, 2.989, 12.685], [3.434, 2.932, 5.763], [6.824, 10.101, 10.163], [5.918, 7.465, 7.24], [4.088, 4.281, 7.862], [10.306, 6.548, 5.469], [2.846, 8.663, 14.003], [8.363, 1.619, 7.813], [0.286, 5.98, 8.608], [10.224, 3.565, 11.113], [2.669, 10.062, 6.313], [5.751, 5.084, 12.446], [9.507, 0.617, 8.435], [7.537, 9.067, 9.068], [5.611, 6.534, 8.533], [2.092, 7.518, 6.3], [8.942, 9.605, 8.54], [4.738, 3.371, 6.665], [8.366, 1.835, 11.889], [9.909, 1.17, 9.906], [7.131, 2.637, 8.203], [1.788, 3.089, 7.725], [9.698, 5.843, 12.584], [5.706, 2.26, 7.436], [6.842, 6.506, 6.303], [5.907, 5.744, 13.836], [4.233, 10.467, 9.96], [9.858, 2.008, 11.287], [3.28, 9.513, 12.702], [4.684, 7.972, 10.268], [4.185, 4.67, 12.113], [2.553, 8.962, 11.306], [4.889, 9.63, 12.345], [0.365, 1.278, 12.321], [1.661, 1.64, 13.247], [0.02, 5.14, 11.451], [1.808, 2.898, 6.087], [3.081, 8.616, 6.947], [6.324, 6.498, 16.895], [2.051, 9.012, 24.549], [0.229, 0.398, 18.765], [5.552, 9.01, 24.544], [0.696, 3.283, 19.789], [2.136, 4.453, 18.987], [5.529, 0.094, 20.899], [3.802, 2.612, 24.111], [5.589, 2.652, 20.89], [3.931, 1.246, 20.378], [5.814, 7.565, 19.594], [7.503, 10.448, 18.833], [3.804, 4.082, 22.72], [7.304, 4.081, 22.729], [5.075, 7.81, 17.6], [2.06, 6.569, 24.493], [2.107, 5.783, 20.722], [0.301, 4.085, 22.732], [7.301, 2.608, 24.115], [1.882, 9.431, 16.594], [8.814, 2.528, 20.203], [9.051, 6.568, 24.5], [7.71, 7.777, 16.086], [0.171, 1.461, 20.446], [2.023, 0.419, 20.837], [3.351, 8.161, 19.089], [1.284, 1.728, 14.795], [2.055, 3.76, 24.541], [7.306, 1.356, 22.529], [3.956, 6.794, 20.353], [3.81, 6.61, 22.534], [0.294, 1.359, 22.534], [3.621, 0.411, 18.637], [5.554, 5.199, 23.017], [0.299, 9.33, 22.735], [7.304, 6.608, 22.538], [9.15, 5.38, 20.883], [3.8, 9.33, 22.728], [9.05, 3.759, 24.549], [5.456, 3.914, 19.403], [9.254, 4.108, 19.077], [3.803, 7.861, 24.121], [0.508, 3.08, 16.101], [0.301, 7.864, 24.128], [9.052, 5.2, 23.024], [8.766, 7.833, 20.121], [5.553, 1.316, 24.481], [7.302, 7.86, 24.125], [3.8, 1.355, 22.529], [9.127, 0.107, 20.915], [7.304, 9.328, 22.73], [5.553, 6.566, 24.494], [9.182, 9.534, 19.064], [0.3, 2.612, 24.119], [7.35, 4.949, 19.078], [5.553, 10.444, 23.012], [0.304, 6.611, 22.543], [9.05, 9.011, 24.553], [2.05, 10.447, 23.017], [5.549, 3.758, 24.541], [7.323, 6.501, 20.407], [4.001, 5.485, 18.78], [3.487, 3.081, 19.55], [6.176, 9.062, 16.609], [2.05, 1.32, 24.485], [9.05, 10.448, 23.018], [7.111, 1.314, 20.195], [2.055, 5.201, 23.018], [9.128, 8.683, 17.222], [9.048, 1.317, 24.492], [8.546, 7.774, 14.343], [5.523, 5.422, 20.949], [7.208, 3.94, 15.681], [9.137, 6.246, 16.417], [0.091, 7.265, 17.312], [9.482, 3.165, 17.352], [4.639, 0.942, 16.078], [3.619, 7.551, 16.236], [0.076, 4.397, 14.842], [0.148, 6.788, 20.439], [9.938, 6.288, 14.514], [2.062, 9.734, 18.618], [1.997, 3.814, 17.119], [0.577, 8.257, 19.102], [9.694, 8.794, 11.863], [0.272, 5.626, 18.676], [6.357, 2.425, 18.515], [3.433, 5.062, 14.983]]}, "structure_after_r2SCAN": {"cell_angstrom": [10.5, 10.5, 30.0], "elements": "O Si O Si O O Si Si O Si O Si O O O O Si O O O O Si Si O O O Si O O O O O Si O O O O Si O O O O Si O O Si Si Si O O O Si O O Si O O O O O O Si Si O O O O O Si Si Si Si O O O O O Hf O Hf O Hf O O O O Hf O O O Hf O O O Hf Hf O O O O O Hf O O O Hf O O O O O Hf Hf Hf Hf Hf Hf O O Hf O O O O Hf Hf O Hf O O Hf O Hf O O O O Hf Hf Hf O O O O Cs O Sc O Cs O O Sc Sc Sc O O Cs O O Cs", "tags": "1100011110000011101010000110011010101000100101000000110010011111111111001212111211112212122112111112212212221221121221222122121222221111221212111111111111111111", "positions_angstrom": [[2.763, 0.446, 12.958], [6.945, 2.448, 11.389], [5.775, 4.204, 5.708], [0.482, 7.724, 6.352], [7.397, 4.171, 7.718], [2.835, 3.616, 10.096], [5.456, 10.468, 11.025], [2.454, 8.18, 15.536], [6.648, 3.705, 12.311], [7.151, 4.893, 6.271], [1.87, 5.605, 8.587], [2.647, 4.184, 8.597], [4.549, 8.046, 6.609], [10.038, 4.964, 7.583], [7.004, 2.715, 9.8], [6.168, 5.843, 11.049], [5.976, 6.992, 10.017], [0.224, 9.252, 5.807], [7.468, 7.702, 9.93], [6.677, 8.81, 7.722], [5.749, 1.404, 11.668], [1.114, 0.074, 6.26], [10.056, 5.0, 5.952], [2.691, 8.866, 8.513], [0.391, 0.531, 7.628], [1.619, 5.251, 11.738], [2.775, 4.117, 11.64], [0.072, 7.45, 7.927], [1.223, 1.496, 5.478], [10.197, 5.963, 10.081], [1.177, 7.143, 15.38], [8.544, 4.627, 5.447], [3.474, 9.002, 9.94], [0.797, 4.043, 5.471], [2.374, 2.941, 12.666], [3.434, 2.932, 5.763], [6.816, 10.098, 10.154], [5.918, 7.465, 7.24], [4.088, 4.281, 7.862], [10.306, 6.548, 5.469], [2.927, 8.598, 13.999], [8.363, 1.619, 7.813], [0.286, 5.98, 8.608], [10.206, 3.548, 11.066], [2.669, 10.062, 6.313], [5.762, 5.083, 12.421], [9.507, 0.617, 8.435], [7.537, 9.067, 9.068], [5.611, 6.534, 8.533], [2.092, 7.518, 6.3], [8.942, 9.605, 8.54], [4.738, 3.371, 6.665], [8.357, 1.82, 11.889], [9.908, 1.154, 9.912], [7.131, 2.637, 8.203], [1.788, 3.089, 7.725], [9.674, 5.777, 12.594], [5.706, 2.26, 7.436], [6.842, 6.506, 6.303], [5.983, 5.766, 13.789], [4.22, 10.458, 9.958], [9.857, 1.996, 11.294], [3.299, 9.464, 12.696], [4.701, 7.973, 10.252], [4.182, 4.688, 12.121], [2.568, 8.903, 11.304], [4.907, 9.6, 12.329], [0.352, 1.288, 12.351], [1.683, 1.6, 13.253], [0.009, 5.114, 11.449], [1.808, 2.898, 6.087], [3.081, 8.616, 6.947], [6.397, 6.226, 16.841], [2.229, 9.074, 24.56], [0.396, 0.405, 18.764], [5.729, 9.072, 24.556], [0.89, 3.296, 19.804], [2.302, 4.479, 19.008], [5.703, 0.154, 20.888], [3.98, 2.675, 24.122], [5.793, 2.704, 20.867], [4.091, 1.294, 20.38], [5.986, 7.532, 19.546], [7.703, 10.55, 18.773], [3.982, 4.144, 22.732], [7.482, 4.143, 22.74], [5.143, 7.521, 17.59], [2.238, 6.631, 24.505], [2.291, 5.805, 20.735], [0.479, 4.147, 22.744], [7.479, 2.67, 24.127], [1.937, 9.271, 16.602], [9.006, 2.574, 20.235], [9.229, 6.63, 24.512], [7.818, 7.571, 16.151], [0.343, 1.476, 20.449], [2.197, 0.462, 20.862], [3.506, 8.169, 19.111], [1.355, 1.671, 14.81], [2.233, 3.823, 24.552], [7.484, 1.418, 22.541], [4.125, 6.831, 20.39], [3.988, 6.672, 22.546], [0.472, 1.421, 22.546], [3.73, 0.474, 18.643], [5.732, 5.262, 23.028], [0.477, 9.393, 22.747], [7.482, 6.671, 22.55], [9.332, 5.426, 20.901], [3.978, 9.392, 22.74], [9.228, 3.822, 24.56], [5.653, 3.964, 19.389], [9.426, 4.138, 19.089], [3.981, 7.924, 24.133], [0.633, 3.039, 16.135], [0.479, 7.926, 24.14], [9.23, 5.262, 23.036], [8.928, 7.888, 20.165], [5.731, 1.378, 24.492], [7.48, 7.923, 24.136], [3.978, 1.418, 22.541], [9.281, 0.141, 20.906], [7.482, 9.39, 22.742], [5.731, 6.628, 24.506], [9.33, 9.556, 19.048], [0.478, 2.674, 24.13], [7.552, 5.004, 19.107], [5.73, 10.506, 23.023], [0.482, 6.673, 22.555], [9.228, 9.074, 24.564], [2.228, 10.51, 23.029], [5.727, 3.82, 24.553], [7.502, 6.542, 20.434], [4.175, 5.558, 18.744], [3.689, 3.135, 19.531], [6.274, 8.809, 16.688], [2.228, 1.382, 24.497], [9.228, 10.51, 23.03], [7.304, 1.36, 20.201], [2.233, 5.263, 23.03], [9.203, 8.571, 17.27], [9.226, 1.38, 24.503], [8.624, 7.653, 14.406], [5.687, 5.463, 20.959], [7.452, 3.832, 15.515], [9.297, 6.125, 16.457], [0.247, 7.259, 17.318], [9.629, 3.133, 17.386], [5.329, 0.861, 16.378], [3.678, 7.393, 16.21], [0.136, 4.271, 14.814], [0.312, 6.833, 20.457], [10.045, 6.181, 14.529], [2.215, 9.725, 18.596], [2.076, 3.865, 17.138], [0.724, 8.275, 19.094], [9.59, 8.786, 11.996], [0.436, 5.655, 18.704], [6.581, 2.498, 18.496], [3.687, 4.854, 15.059]]}, "run_times": ["melt and quench of 2 cells with the learned potential PET-MAD, 64 runs (160 atoms): 2,066 to 4,854 s each on 4 vCPUs (AMD EPYC, Intel Xeon).", "r²SCAN relaxation, 127 runs (160 atoms): 124 to 1,353 s each on 16 vCPUs (AMD EPYC, Intel Xeon).", "HSE06 single point, 4 runs (160 atoms): 469 to 1,361 s each on 16 vCPUs (AMD EPYC, Intel Xeon)."]}